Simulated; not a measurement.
{"formula": "Hf15Zr", "space_group": "P-6m2", "property": "optical response and colour of a metal", "method": {"name": "r²SCAN", "program": "dft", "known_error": "In our tests on 21 metals, its reflectance near 633 nm missed the measured one by 4 percentage points in the median, but by 19 to 28 in copper, TiN and AuAl₂, and in an earlier test by 38 in VN."}, "notes": ["The spectrum is that of independent particles, without local fields or spin–orbit coupling. The free electrons' damping isn't calculated, but taken as 0.1 eV. The transitions between bands are smeared by 0.1 eV, and their lifetimes, which would smooth peaks and dips, are left out.", "A reflectance is a flat surface's at normal incidence, and the colour is that of its mirror reflection in daylight. They and ε are means over polarisations. The film is free-standing and has that mean ε, and the sunlight is AM1.5G. The sphere is far smaller than the wavelength, and a value for a range is a mean over photon energy. The dip is the lowest clear local minimum from 390 to 750 nm, and its place is only rough.", "The lowest plasmon is taken as the first energy at which ε₁ rises through zero with an ε₂ under 2, or under 5 if that zero is sharp. The strongest peak of energy loss can lie far higher. Over 8 eV ε₁ often grazes zero, so the plasmon can be many eV wide, and another zero could have counted. Its energy hasn't been tested against measurement."], "values": {"unscreened_plasma_energy_of_free_electrons_eV": 4.1, "polarisation_of_plasmon_and_onset": "none, as they are those of the mean ε", "lowest_plasmon_eV": 9.22, "interband_onset_eV": null, "reflectance_percent": {"450 nm": 57, "550 nm": 59, "633 nm": 53, "650 nm": 53}, "permittivity_at_633_nm": {"ε1": 6.1, "ε2": 27}, "dip_in_reflectance": {"wavelength_nm": 410, "reflectance_percent": 54}, "interband_ε2": {"0.5 eV": 8.3, "0.75 eV": 30, "1 eV": 46, "1.25 eV": 29, "1.5 eV": 24, "2 eV": 27, "3 eV": 18, "5 eV": 6.4}, "colour_CIELAB": {"L*": 81, "a*": -5, "b*": 0, "C*": 5}, "sunlight_absorbed_by_an_opaque_piece_percent": 42, "daylight_through_a_10_nm_film_percent": 17, "width_of_hyperbolic_range_eV": 0.0, "absorption_of_a_small_sphere_in_water_um2_per_um3": {"400 to 700 nm": 11, "700 to 1350 nm": 4.5}, "mean_interband_ε2_from_800_to_2500_nm": 30}, "structure": {"cell": {"a": 6.402, "c": 10.113}, "sites": [["Hf", "1a", 0, 0, 0], ["Hf", "2h", "1/3", "2/3", 0.2503], ["Hf", "3j", 0.4997, 0.5003, 0], ["Hf", "3k", 0.5002, 0.4998, 0.5], ["Hf", "6n", 0.833, 0.167, 0.249], ["Zr", "1b", 0, 0, 0.5]], "relaxed_in": "r²SCAN", "starting_structure": "a guess, made by putting other elements into another crystal's structure, and relaxing or resizing it with learned potentials"}, "ground_state": {"method": "r²SCAN", "program": "dft", "energy_above_hull_meV_per_atom": 4, "magnetic_order": "none"}, "notes_on_the_results": {"notes": ["The mean ε₁ first rises through zero at 0.58 eV, but with an ε₂ of 23 that is too damped to count as a plasmon. The lowest zero that is sharp, or has little loss, is the plasmon at 9.22 eV.", "Up to 8 eV, the mean ε₂ of the transitions between bands has a local peak of 48 at 1.0 eV. It is already over 1 at 0.3 eV, the lowest energy that is looked at, so no onset is given. A clear window, in which it stays under 1 just above the plasmon, is looked for only where the plasmon lies under 5 eV.", "At 633 nm, by axis, ε is 7.1 + 19i across c and 4.1 + 42i along c. Depending on the polarisation, it reflects 48% across c and 63% along c, a contrast of 15 points.", "The absorption of a small sphere of it in water has no strong, clear peak between 0.5 and 5 eV, but rises to 83 μm² per μm³ by 5 eV. The sphere's plasmon needs ε₁ near −3.5 and a small ε₂.", "From 0.95 eV to 1.52 eV, ε₁ is negative for one polarisation and positive for another, and that is the widest of several such stretches. But to count as hyperbolic it has to be larger in size than ε₂ in both, and no such range is 0.05 eV wide. Within that stretch it comes nearest at 1.07 eV, where ε is 11 + 30i across c and −24 + 62i along c."]}, "run_times": {"this_property": ["r²SCAN single point with independent-particle optics (16 atoms, 245 k-points, 386 bands, k·p interpolation between the k-points): 14 min on 4 vCPUs (Intel Xeon)."]}}